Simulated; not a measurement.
{"formula": "Ba2Te2S5", "space_group": "P-1", "property": "dielectric response", "method": {"name": "r²SCAN perturbation theory for the field, and r²SCAN+rVV10 finite displacements for the vibrations, at 0 K", "program": "dft", "known_error": "In our tests against measurements, in r²SCAN, electronic permittivities of main-group and closed-shell compounds were typically 4% too high (65 crystals)."}, "notes": ["In our tests on crystals that have gaps under 1.5 eV and no Pb or Bi, the electronic permittivity was up to 40% off.", "The indices and the reflectance, at normal incidence, hold well below the gap and above the vibrations, and the polarisability is by Clausius and Mossotti's relation. A single permittivity is a mean over directions, and the single index and the reflectance follow from the mean electronic permittivity. The principal indices are listed lowest first, and the birefringence is their spread.", "Tensors have x along a and y in the plane of a and b, and a Born tensor is that of the atom at its site's listed position, with a row for each direction of the field. An element's sites are numbered in the structure's order.", "The listed frequencies are harmonic, at Γ and transverse, with each degenerate set given once, and a negative one is imaginary. Stability away from Γ wasn't calculated.", "The values leave out spin–orbit coupling.", "The remaining notes are on the crystal's structure and ground state.", "Without spin–orbit coupling, a narrow gap in r²SCAN+rVV10 of a compound of Sb, Te, Hg or Tl can be too wide as well as too narrow."], "caution": "Some of these results are doubtful; see the notes after them.", "structure": {"cell": {"a": 5.632, "b": 6.392, "c": 8.345, "alpha": 68.1, "beta": 76.78, "gamma": 87.16}, "sites": [["Ba", "2i", 0.3455, 0.6521, 0.2206], ["Te", "2i", 0.2084, 0.9063, 0.7143], ["S", "1a", 0, 0, 0], ["S", "2i", 0.1877, 0.5847, 0.6336], ["S", "2i", 0.4119, 0.162, 0.1954]], "relaxed_in": "r²SCAN+rVV10", "starting_structure": "a calculated one from the Alexandria database"}, "values": {"static_permittivity": null, "electronic_permittivity": 7.53, "ionic_permittivity": null, "refractive_index": 2.74, "principal_refractive_indices": [2.094, 2.585, 3.393], "birefringence": 1.299, "reflectance_below_the_gap": 0.217, "electronic_polarisability_Å3_per_formula_unit": 44.3, "static_permittivity_tensor": null, "electronic_permittivity_tensor": [[6.97, -0.75, -0.89], [-0.75, 7.9, 3.41], [-0.89, 3.41, 7.71]], "born_charges_e": [{"site": "Ba", "mean": 2.71, "tensor": [[2.63, -0.08, 0.24], [-0.12, 2.96, -0.19], [0.03, -0.19, 2.55]]}, {"site": "Te", "mean": 1.84, "tensor": [[2.45, 0.24, 0.27], [-0.39, 1.98, 0.74], [-0.5, 1.12, 1.08]]}, {"site": "S1", "mean": -0.39, "tensor": [[-2.17, -0.9, -1.0], [-0.12, 0.35, 1.69], [-0.67, 2.27, 0.65]]}, {"site": "S2", "mean": -2.59, "tensor": [[-1.73, 0.02, 0.33], [-0.04, -3.45, -1.37], [0.06, -1.99, -2.6]]}, {"site": "S3", "mean": -1.76, "tensor": [[-2.26, 0.26, -0.34], [0.61, -1.67, -0.03], [0.74, -0.08, -1.36]]}], "infrared_active_frequencies_cm-1": [-100, 49, 81, 93, 148, 159, 166, 193, 212, 241, 307, 327], "permittivity_that_each_adds": null, "other_optical_frequencies_cm-1": [35, 52, 64, 77, 85, 118, 141, 167, 173, 209, 321, 342], "highest_polar_longitudinal_frequency_cm-1": 347}, "ground_state": {"method": "r²SCAN+rVV10", "program": "dft", "energy_above_hull_meV_per_atom": 82, "magnetic_order": "none"}, "notes_on_the_results": {"notes": ["The least direct gap is only 0.96 eV in r²SCAN+rVV10, whose gaps are usually too narrow, so the electronic permittivity and the figures that grow with it may be too large. In our tests r²SCAN's ε∞ was 7% above measurement in GaAs, but 29% in Cu₂O, whose band edge has d states.", "The static permittivity is too unsure to count as a result. A vibration at Γ is imaginary, at 100i cm⁻¹, so in r²SCAN+rVV10 the crystal would distort, unless zero-point motion or heat holds it. The ions' response holds only at a minimum. Moving the atoms along the vibration at 100i cm⁻¹ would lower the space group to P1. From the electrons and the real vibrations alone, the static permittivity would be principal values of 8.16, 13.3 and 18.4, with a mean of 13.3. That leaves out a polar vibration that came out imaginary or at zero, so a real crystal's value may be far higher for a field along that vibration's dipole.", "The lowest optical vibration's kinetic energy is 85% S and 11% Te, and the highest one's 84% S and 16% Te.", "By site, the lowest vibration's kinetic energy is 73% S1, 11% S2 and 11% Te.", "The structure's symmetry forbids piezoelectricity."]}, "run_times": {"this_property": ["r²SCAN+rVV10 finite-difference Γ-point phonons with their ground state (9 atoms, 96 k-points): 2.0 min on 16 vCPUs (Intel Xeon).", "r²SCAN DFPT permittivity and Born charges with their ground state (9 atoms, 96 k-points, further k-points of its own for the field's response): 45 s on 16 vCPUs (Intel Xeon).", "Together these used 44 vCPU-minutes."]}}